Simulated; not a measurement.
{"film": "PtSi", "face": "PtSi(011)", "precursor": "Pt(CH3)2(CO)2", "co_reactants": ["SiCl4", "H2"], "about": "A calculated cycle of thermal atomic layer deposition (ALD), in growth on one face of the film itself, so it says nothing of nucleation on another material. Its values are calculated, and use a measurement only where they say so. The precursor and the process may never have been tried, and volatility wasn't calculated. * marks an adsorbed species, (g) a gas and (s) a solid. Formulas show which atoms are joined, and no multiple bonds.", "caveat": "In rev-vdW-DF2's tests of this slab with Cl, CO and an adatom, a finer k-mesh than the energies' moved an energy of adsorption by up to 0.02 eV (1.4%), and more held layers by 0.11 eV (9.7%), where the percentages are of those energies' mean size.", "series": ["Thermal ALD on PtSi(011) with SiCl4 and then H2, in which the metal's precursor changes", "Thermal ALD on PtSi(011) from Pt(CH3)2(CO)2, in which the co-reactant changes", "Thermal ALD from Pt(CH3)2(CO)2 and SiCl4 and then H2, in which the film or its face changes"], "conditions": "Pt(CH3)2(CO)2 at 10 Pa for 2 s, then SiCl4 at 100 Pa for 10 s, then H2 at 100 Pa for 10 s, each followed by 5 s in vacuum.", "method": {"slab": "The slab was cut from the crystal at rev-vdW-DF2's lattice (a = 5.657, b = 3.626, c = 5.967 Å), and is 8.2 Å thick, with its lowest 50% of atoms held and Si outermost. In rev-vdW-DF2 it had the lowest surface energy of 37 endings of 9 low-index faces that aren't polar, each in its smallest cell, at chemical potentials midway between those of the film's equilibria with its two neighbouring solids.", "dft": "Plane-wave PAW DFT in our DFT code. Each adsorbed fragment and each step was calculated alone on a slab about 11 to 14 Å wide. Learned potentials proposed poses and paths, and rev-vdW-DF2 gave the structures and the adsorbates' harmonic vibrations. r²SCAN+rVV10, optB88-vdW and RPBE are single points on those. optB88-vdW is close kin to rev-vdW-DF2, so their agreement shows little. RPBE has no dispersion, and can leave a molecule unbound on those structures, which acts as a false barrier to its landing, so its kinetics means little for bulky precursors.", "network": "The steps were listed by rule: the loss of each ligand, the scissions of small fragments, chosen transfers of H and of ligands, and the ways to volatile products. A step outside that list may be faster. A metal complex or silane that any of our cycles doses is taken only in the pose in which it lands, even where a step makes it on the face. Some have a form that is lower by 0.2 to about 2 eV, so such a step can be far too slow. No step here joins C* to C2*, which can matter. ", "rates": "Harmonic transition-state theory, on the adsorbates' own modes less a saddle's lowest, with those under 50 cm⁻¹ raised to that, and ideal gases with their full entropy. There's no tunnelling, and equivalent paths count once. Diffusion and a molecule's landing in its adsorbed state are assumed to have no barrier. An atom joins or leaves a solid, with no barrier, as a bare adatom. On a flat face a lone one usually lies well above the solid, so the last ligand may leave more easily at a real step or island. A metal atom can also do so with one of the face's O, as at a kink, and in a further run with one halogen. Either can give etching, which may or may not be real. Where DFT's layers of a compound film's own elements, or of Al or Zn, gather into islands, atoms also pass straight between those and the solids, which can speed etching as well as growth, though a step's values are a lone adatom's. Other atoms first have to leave theirs.", "simulation": "Our own mean-field rate equations, with 15 sites a nm² and nothing fitted to measurements, ran from the clean face for up to 100 cycles. Residues can go on building up for thousands, so even a growth that isn't marked as still changing may later fall, or stop. By-products never return, one with a metal, Si or B but no C or H leaves no faster than its vapour pressure in that functional allows (where it isn't also a reactant, and the calculated solids and 100 Pa of O2 can make it up; RPBE's is often many powers of ten above the others', and can give false etching), and the face keeps its structure. In a cycle, residues stay on top and block the face, and a solid that their chemical potentials favour is only noted. The precursor was also run by itself, on the steps that all its cycles on this face share, and once more with its metal's carbides, nitrides, oxides and phosphides free to grow and one atomic layer of the film within reach. Any carbon of its own can also become graphite, with no barrier, in a third such run, and in no other. In those three its own O, and its N except on a nitride, are crowded as its other fragments are. No other solid has a surface of its own, so the model can miss the growth of an oxide that ends a real window. The cycles ended sooner only where they repeated exactly, or were very slow to integrate. Any others are marked as still changing if their deposit varied by over 5% plus 0.005 atoms a nm² in the last 30, unless they swing. A swing's mean can depend on the time steps. The metal and each calculated compound of the film's two elements can grow, with no barrier to nucleation or to mixing, though a bare metal atom reaches a compound only through its pure solid, and one atomic layer of the earlier film can react in each cycle, or in the whole of a reactant's run by itself. Many windows rest on that depth. Pt2Si3 is left out, as it's unstable to PtSi and Si at 300 °C in all four functionals. Si or B that nothing takes up stays adsorbed, so its dose limits itself by assumption. Bare foreign adatoms that are under 1e-20 a site name no solid, unless the face also holds islands of them, or bare carbon chains. A gas whose solids weren't calculated is assumed to have another halide's vapour pressure: PtCl2 takes PtI2's. In rev-vdW-DF2 at 300 °C, 37 pairs of one metal's like chlorides, bromides and iodides, of which at least one was under 100 Pa, differed by a mean 0.8 powers of ten (6% of the free energy of vaporisation), and Mo's and Rh's fluorides by up to 4.", "crowding": "A fragment's binding weakens as in DFT's layers of it, or of one with the same two or more atoms other than H, and steeply beyond the densest, which a small cell can make too sharp for a large ligand. Any other, and NH3, is raised by the layer's spreading pressure times its van der Waals footprint, and if it's volatile by at most its binding. Any attraction in DFT's layers is left out, unless single atoms gather into islands. A gas with a calculated vapour pressure counts as volatile above 1e-4 Pa, a sharp switch that can itself start or stop the growth. Only this cycle's own layers lend their curves, so another cycle on this face may crowd the same fragment differently. A molecule that may lie on top of the layer takes almost no room, so one that evaporates slowly can pile up past a layer. A metal complex's saddle is raised as its reactants are, and any other by the mean of its two sides. There are no hydrogen bonds between unlike species, so NH3 and H2O are hindered too much. In 5678 of our rev-vdW-DF2 calculations of a fragment or a saddle in a layer of another, made after this rule was chosen, the mean rise was 0.52 eV, and 0.80 eV by this rule, whose mean error was 0.50 eV (77% of the rises' mean size). 40% of those layers were of O, CO, Cl or F, and 75% on pure metals. A full layer can jam, since a step's products need their whole size in it, which can give a false lack of growth. Growth can be very sensitive to those sizes: making one residue 7% smaller cut one cycle's a hundredfold, and giving fragments that differ only in H their own sizes, in place of one, moved some onsets by over 200 K, in several functionals alike. The model also assumes that H crowds only H, that bare metal atoms crowd only each other, that a co-reactant's own O, N, halogen, Si, B, Al or Zn species crowd only each other (but for O beside a halide or oxide precursor), and that all the rest crowd each other. In DFT's layers those groups do crowd each other. The assumption stands in for a real layer's defects and for reactions on top of it, so the groups' amounts can add up to more than a real face holds. One further run has a single group."}, "checks_against_measurements": ["This model missed our pass mark against published processes (70% of each outcome right, and temperatures within 50 K, better than guessing their median and 75% in order). So did an earlier version, whose cases guided its changes. It ran at its own doses, on flat faces, and is fitted to no case, but wasn't built blind to any. Growth counted, self-limited or not, at any temperature that the paper tried, unless one foreign solid stayed favoured. The figures are rev-vdW-DF2's. Its new cases are too few for a pass. Of 6 processes that grew the metal, it grew it in 3, but all of those are just old cases with one more dose. In 6 that grew an oxide or a nitride, it grew no metal, but nothing else either. For 7 precursors, its temperatures of decomposition were a mean 219 K from the published ones (42% of the absolute temperature; +162 K with its sign), or 120 K (23%; +40 K) if their carbon can become graphite, against 85 K for guessing their median. Many of the published ones are only upper bounds, and one is disputed. On the old cases, which are no test of the changes, it grew the metal in 19 of the 24 that did (RPBE in 4, and rev-vdW-DF2 in 2 if every adsorbate crowds every other), and wrongly in 3 of the 11 that didn't. It was off by 78 K (16%; +58 K) in 18 lowest reported temperatures of growth, against 47 K for guessing, and by 267 K (50%; +255 K) in 8 of decomposition, or 126 K (24%; +37 K) with graphite, against 86 K. Temperatures outside 50 to 650 °C count as those ends, and without graphite 9 of the 15 precursors didn't decompose below 650 °C. Most of the processes that grew the metal burn the ligands of Ru, Rh or Ir, and none confirms the model's growth from a chloride, or of a silicide or an aluminide.", "Against the tabulated enthalpies of 26 whole reactions of 12 precursors (halides, carbonyls and RuO₄), for each molecule of precursor, the mean absolute error was 1.57 eV (47% of the mean size) in rev-vdW-DF2, 1.59 (47%) in r²SCAN+rVV10, 1.94 (57%) in optB88-vdW and 1.76 (52%) in RPBE. Every one was too far uphill in every method, so the methods' spread doesn't show this error. VASP repeated three of them in all but RPBE, and was a further 0.05 to 0.36 eV uphill (2% to 13% of the error). In rev-vdW-DF2, 93 differences between them of over 0.3 eV (5.1 on average) were 15% off, and 95% had the right sign. So rev-vdW-DF2 missed our pass mark (0.5 eV and 15%). For 3 that burn two precursors' ligands, the mean absolute error was 5.53 eV (8.9% of the mean size) in rev-vdW-DF2, 4.46 (7.1%) in r²SCAN+rVV10, 5.67 (9.1%) in optB88-vdW and 4.88 (7.8%) in RPBE. So rev-vdW-DF2 missed our pass mark (the same).", "Against 15 barriers of small molecules on Ru, Rh, Ir and NiAl, derived from measurements (three are those of functionals that match molecular beams, one of them RPBE), the mean absolute error was 0.41 eV (46% of the mean size) in rev-vdW-DF2, 0.50 (55%) in r²SCAN+rVV10, 0.35 (39%) in optB88-vdW and 0.16 (18%) in RPBE. On average rev-vdW-DF2 put the 7 from the gas 0.56 eV (77%) too low, the 5 splittings on the surface 0.29 eV (31%) too low and the 3 recombinations 0.28 eV (22%) too high. In rev-vdW-DF2, 29 differences between them of over 0.2 eV (0.87 on average) were 58% off, and 86% had the right sign. So rev-vdW-DF2 missed our pass mark (0.2 eV and 25%, with differences under 50% off and 85% right in sign). RPBE met it. Trends between faces are barely tested. No measured case had a halogen, a precursor or a large ligand, or was on Mo or a silicide.", "Against 9 binding energies of H, O and small molecules on Ru, Rh and Ir, derived from measurements, the mean absolute error was 0.33 eV (29% of the mean size) in rev-vdW-DF2, 0.49 (43%) in r²SCAN+rVV10, 0.33 (29%) in optB88-vdW and 0.29 (25%) in RPBE. In rev-vdW-DF2, all of them were too strong. RPBE's error is mostly that of NH₃ and two alkanes, which it binds too weakly or not at all. In rev-vdW-DF2, 7 differences between them of over 0.2 eV (0.61 on average) were 25% off, and 100% had the right sign. So rev-vdW-DF2 missed our pass mark (0.2 eV and 25%, with differences under 50% off and 85% right in sign). Trends between faces are barely tested. No measured case had a halogen, a precursor or a large ligand, or was on Mo or a compound."], "this_network": {"fragments": 71, "steps": {"with a saddle": 108, "with no saddle on their lowest proposed path": 3, "with an estimated top": 1, "dropped, since a fragment of theirs falls apart by itself": 2}, "layers": 16}, "how_steps_are_given": "Each functional's list is the reaction energy and the barrier (electronic, in eV), and log10 of the rate constant per second at 200, 300 and 400 °C. All are for the bare face, and count from reactants that lie apart, so crowding changes them. A rate is the constant times each reactant's coverage, and a landing's is for one site at its dose's pressure. The bonds and the prefactor are rev-vdW-DF2's, and the prefactor goes with the electronic barrier at 300 °C. The lists of fastest steps rank only scissions, chosen transfers and desorption, and not additions or most other reverse steps, which may be faster.", "cycle": {"simulation": "rev-vdW-DF2's at 275 °C", "outcome": "unlimited growth, off the film's composition, with solid C favoured", "its last cycle's balance for each Pt atom, to two figures, without traces but with side reactions, which an endless supply of gas can make huge": "Pt(CH3)2(CO)2(g) → Pt(s) + 0.14 C2H4(g) + 2 CO(g) + 1.5 CH3(g) + 0.25 CH4(g)", "doubt": "For its gases to leave at 275 °C, the model's crowding has to weaken their binding: CH3's by at least 1.0 eV. On a real face they may stay, or react in another way.", "route": "One closed route along that cycle's net flows, for one unit of Pt. Others run beside it, so its net reaction needn't be the balance. On balance this route takes up no SiCl4 and H2.", "net": {"reaction": "Pt(CH3)2(CO)2(g) → Pt(s) + 2 CO(g) + 2 CH3(g)", "electronic energy, and free energy at 200, 300 and 400 °C with each gas at 1 bar, in eV": {"rev-vdW-DF2": [4.14, 1.83, 1.42, 1.01], "r²SCAN+rVV10": [3.83, 1.52, 1.11, 0.7], "optB88-vdW": [4.02, 1.71, 1.3, 0.89], "RPBE": [4.05, 1.74, 1.33, 0.92]}, "agreement": "The functionals agree on the sign at 300 °C, where they differ by up to 0.31 eV, or 24% of its mean size.", "by_other_methods": {"about": "Enthalpy at 298 K, partly from measurement. The gases and the solid's free atoms are in each method, in Gaussians, with rev-vdW-DF2's vibrations. The atoms condense by their elements' measured enthalpies of sublimation (CRC Handbook, 2000), and a compound forms from its elements in rev-vdW-DF2. It has no spin–orbit coupling, whose lowering of a heavy atom would put deposition further downhill. No rate or simulation uses it. Against the tabulated enthalpies of 12 reductions of gaseous halides and oxides by H₂, the mean absolute error was 0.46 eV (20% of the mean size) in ωB97M-V, 0.55 (23%) in ωB97M(2) and 0.35 (15%) in CCSD(T). So ωB97M-V missed our pass mark (0.5 eV and 15%). On the 26 reactions by which the slabs' methods were checked, the mean absolute error was 0.72 eV (21% of the mean size) in ωB97M-V, 0.85 (25%) in ωB97M(2) and 0.32 (9.4%) in CCSD(T). On the 3 that burn ligands, the mean absolute error was 1.68 eV (2.7% of the mean size) in ωB97M-V, 1.68 (2.7%) in ωB97M(2) and 0.32 (2.1%) in CCSD(T) (on the 1 that gave a value). No scored case had Rh or Ir.", "enthalpy_at_25_°C_eV": {"CCSD(T)": 3.12, "ωB97M-V": 2.81, "ωB97M(2)": 3.36}}}, "doses": [{"dose": "Pt(CH3)2(CO)2", "sum": "Pt(CH3)2(CO)2(g) → Pt(s) + 2 CO(g) + 2 CH3(g)", "steps": [{"step": "Pt(CH3)2(CO)2(g) → Pt(CH3)2(CO)2*", "rev-vdW-DF2": [-1.35, 0.0, 3.7, 3.6, 3.6], "r²SCAN+rVV10": [-1.64, 0.0, 3.7, 3.6, 3.6], "optB88-vdW": [-1.43, 0.0, 3.7, 3.6, 3.6], "RPBE": [-0.2, 0.0, 0.4, 0.3, 0.2]}, {"step": "Pt(CH3)2(CO)2* → Pt(CH3)(CO)2* + CH3*, with no saddle by assumption", "note": "Many starts of Pt(CH3)2(CO)2* fell apart as they relaxed on the learned potential PET-MAD, so the simulation lets it split and rejoin with no saddle, beside any path that has one. DFT didn't test that.", "reaction_energy_eV": {"rev-vdW-DF2": -1.43, "r²SCAN+rVV10": -1.62, "optB88-vdW": -1.37, "RPBE": -1.56}}, {"step": "Pt(CH3)(CO)2* → Pt(CO)2* + CH3*", "rev-vdW-DF2": [-1.66, 0.11, 11.9, 12.1, 12.2], "r²SCAN+rVV10": [-1.92, 0.06, 12.4, 12.5, 12.5], "optB88-vdW": [-1.59, 0.16, 11.3, 11.6, 11.8], "RPBE": [-1.69, 0.19, 11.1, 11.4, 11.6], "bonds_at_the_saddle": "Pt–C 2.31 Å", "log10_prefactor": 13.1}, {"step": "Pt(CO)2* → Pt(CO)* + CO*", "rev-vdW-DF2": [0.31, 0.62, 5.8, 6.9, 7.7], "r²SCAN+rVV10": [0.28, 0.75, 4.4, 5.8, 6.7], "optB88-vdW": [0.3, 0.6, 6.0, 7.1, 7.9], "RPBE": [0.2, 0.75, 4.4, 5.8, 6.7], "bonds_at_the_saddle": "Pt–C 2.75 Å", "log10_prefactor": 12.4}, {"step": "Pt(CO)* → Pt* + CO*", "rev-vdW-DF2": [1.42, 1.52, -3.3, -0.5, 1.4], "r²SCAN+rVV10": [1.51, 1.63, -4.5, -1.5, 0.6], "optB88-vdW": [1.4, 1.51, -3.3, -0.5, 1.4], "RPBE": [1.72, 1.84, -6.7, -3.4, -1.0], "bonds_at_the_saddle": "Pt–C 2.82 Å", "log10_prefactor": 12.8}, {"step": "CO* → CO(g)", "times": "2", "rev-vdW-DF2": [0.64, 0.64, 9.2, 10.2, 10.9], "r²SCAN+rVV10": [0.78, 0.78, 7.7, 9.0, 9.9], "optB88-vdW": [0.61, 0.61, 9.5, 10.5, 11.1], "RPBE": [0.34, 0.34, 12.4, 12.8, 13.1], "log10_prefactor": 15.9}, {"step": "CH3* → CH3(g)", "times": "2", "rev-vdW-DF2": [3.03, 3.03, -14.7, -9.3, -5.6], "r²SCAN+rVV10": [3.08, 3.08, -15.2, -9.8, -6.0], "optB88-vdW": [2.99, 2.99, -14.3, -9.0, -5.3], "RPBE": [2.65, 2.65, -10.7, -6.0, -2.8], "log10_prefactor": 17.3}, {"step": "Pt* → Pt(s)", "reaction_energy_eV": {"rev-vdW-DF2": -0.51, "r²SCAN+rVV10": -0.51, "optB88-vdW": -0.49, "RPBE": -0.42}}]}]}, "competing_reactions": {"fastest_steps_of_each_reactant_and_ligand": {"Pt(CH3)2(CO)2*": [{"step": "Pt(CH3)2(CO)2* → Pt(CH3)(CO)2* + CH3*, with no saddle by assumption", "values": "as above"}, {"step": "Pt(CH3)2(CO)2* → Pt(CH3)(CO)2* + CH3*", "rev-vdW-DF2": [-1.43, 0.29, 9.1, 9.6, 10.0], "r²SCAN+rVV10": [-1.62, 0.26, 9.5, 9.9, 10.3], "optB88-vdW": [-1.37, 0.35, 8.5, 9.1, 9.6], "RPBE": [-1.56, 0.44, 7.5, 8.3, 8.8], "bonds_at_the_saddle": "Pt–C 2.28 Å", "log10_prefactor": 12.2}, {"step": "Pt(CH3)2(CO)2* → Pt(CH3)2(CO)* + CO*", "rev-vdW-DF2": [0.02, 0.52, 7.6, 8.5, 9.2], "r²SCAN+rVV10": [-0.12, 0.4, 8.8, 9.5, 10.0], "optB88-vdW": [0.14, 0.61, 6.7, 7.8, 8.5], "RPBE": [-0.05, 0.62, 6.5, 7.6, 8.4], "bonds_at_the_saddle": "Pt–C 2.47 Å", "log10_prefactor": 13.1}, {"step": "Pt(CH3)2(CO)2* → Pt(CH3)2(CO)2(g)", "rev-vdW-DF2": [1.35, 1.35, 4.1, 6.4, 8.0], "r²SCAN+rVV10": [1.64, 1.64, 0.9, 3.8, 5.8], "optB88-vdW": [1.43, 1.43, 3.1, 5.6, 7.4], "RPBE": [0.2, 0.2, 13.0, 13.1, 13.1], "log10_prefactor": 18.2}], "SiCl4*": [{"step": "SiCl4* → SiCl4(g)", "rev-vdW-DF2": [0.39, 0.39, 12.2, 12.7, 13.0], "r²SCAN+rVV10": [0.44, 0.44, 11.6, 12.2, 12.6], "optB88-vdW": [0.51, 0.51, 10.9, 11.6, 12.1], "RPBE": [-0.24, 0.0, 13.0, 13.1, 13.1], "log10_prefactor": 16.1}, {"step": "SiCl4* → SiCl3* + Cl*", "rev-vdW-DF2": [-1.49, 0.52, 6.9, 7.8, 8.5], "r²SCAN+rVV10": [-1.73, 0.56, 6.5, 7.5, 8.2], "optB88-vdW": [-1.45, 0.54, 6.6, 7.6, 8.3], "RPBE": [-1.35, 0.79, 4.0, 5.5, 6.5], "bonds_at_the_saddle": "Si–Cl 2.13 Å", "log10_prefactor": 12.4}], "H2*": [{"step": "H2* → H2(g)", "rev-vdW-DF2": [0.05, 0.05, 11.8, 11.7, 11.6], "r²SCAN+rVV10": [0.05, 0.05, 11.8, 11.8, 11.7], "optB88-vdW": [0.07, 0.07, 11.6, 11.5, 11.5], "RPBE": [-0.01, 0.0, 12.4, 12.3, 12.1], "log10_prefactor": 12.2}, {"step": "H2* → 2 H*", "rev-vdW-DF2": [-1.23, 0.43, 6.1, 6.7, 7.1], "r²SCAN+rVV10": [-1.59, 0.31, 7.4, 7.8, 8.0], "optB88-vdW": [-1.2, 0.5, 5.3, 6.1, 6.6], "RPBE": [-1.2, 0.5, 5.4, 6.1, 6.6], "bonds_at_the_saddle": "H–H 0.98 Å", "log10_prefactor": 10.5}], "CH3*": [{"step": "CH3* → CH2* + H*", "rev-vdW-DF2": [0.87, 1.88, -6.5, -3.2, -0.9], "r²SCAN+rVV10": [0.83, 2.0, -7.8, -4.3, -1.8], "optB88-vdW": [0.9, 1.95, -7.2, -3.8, -1.4], "RPBE": [1.0, 2.07, -8.6, -4.9, -2.3], "bonds_at_the_saddle": "C–H 1.79 Å", "log10_prefactor": 13.3}, {"step": "CH3* → CH3(g)", "values": "as above"}], "CO*": [{"step": "CO* → CO(g)", "values": "as above"}, {"step": "CO* → C* + O*", "rev-vdW-DF2": [0.87, 2.24, -11.6, -7.5, -4.7], "r²SCAN+rVV10": [0.71, 2.41, -13.4, -9.0, -6.0], "optB88-vdW": [0.82, 2.19, -11.1, -7.1, -4.3], "RPBE": [1.08, 2.52, -14.6, -10.0, -6.7], "bonds_at_the_saddle": "C–O 2.20 Å", "log10_prefactor": 12.2}]}, "the_precursor_alone": {"about": "One dose and purge of the precursor on the clean face at 400 °C, in rev-vdW-DF2's simulation.", "gases_given_off_less_taken_up_per_nm2": {"CO(g)": 21, "Pt(CH3)2(CO)2(g)": -10, "C2H4(g)": 6.4, "H2(g)": 6.2, "CH3(g)": 3.8, "CH4(g)": 0.091, "C2H2(g)": 0.0059}, "left_on_each_nm2": {"CH3*": 4.2, "Pt*": 2.9, "H*": 0.19}, "one_of_its_routes": "Pt(CH3)2(CO)2(g) → Pt* + 2 CO(g) + 2 CH3(g)", "steps": [{"step": "Pt(CH3)2(CO)2(g) → Pt(CH3)2(CO)2*", "values": "as above"}, {"step": "Pt(CH3)2(CO)2* → Pt(CH3)(CO)2* + CH3*, with no saddle by assumption", "values": "as above"}, {"step": "Pt(CH3)(CO)2* → Pt(CO)2* + CH3*", "values": "as above"}, {"step": "Pt(CO)2* → Pt(CO)* + CO*", "values": "as above"}, {"step": "Pt(CO)* → Pt* + CO*", "values": "as above"}, {"step": "CO* → CO(g)", "times": "2", "values": "as above"}, {"step": "CH3* → CH3(g)", "times": "2", "values": "as above"}]}, "by_thermodynamics": {"about": "Each reactant's most favourable overall reaction by itself or with the film, whatever its rate, among the calculated solids and this network's gases, by rev-vdW-DF2's free energy at 300 °C.", "Pt(CH3)2(CO)2": {"reaction": "3 PtSi(s) + Pt(CH3)2(CO)2(g) → 2 Pt2Si(s) + SiO2(s) + 5/2 C(s) + 3/2 CH4(g)", "electronic energy, and free energy at 200, 300 and 400 °C with each gas at 1 bar, in eV": {"rev-vdW-DF2": [-7.84, -7.34, -7.24, -7.14], "r²SCAN+rVV10": [-8.69, -8.19, -8.09, -7.99], "optB88-vdW": [-8.12, -7.62, -7.52, -7.42], "RPBE": [-6.41, -5.91, -5.82, -5.71]}, "agreement": "The functionals agree on the sign at 300 °C, where they differ by up to 2.27 eV, or 32% of its mean size."}, "SiCl4": "none", "H2": "none"}, "decomposition_in_the_gas": {"method": "Single points in Gaussian bases in our DFT code, on PBE0-D3(BJ) structures, for the single steps that a search with the learned potential OrbMol-v2 found likeliest. Saddles have transition-state theory's rates, and bonds that break without one a ceiling, from rejoining at every collision. The rates are for 10 Pa of the vapour in 100 Pa of N2, and are forward ones alone, so less is lost where the products rejoin. Surfaces, chains and routes of several steps aren't counted, and can be far faster. Against 5 measured rates of silanes' and aluminium alkyls' eliminations at high pressure, the rates were off by a mean factor of 18.1 in ωB97M-V, 19.8 in PBE0-D3(BJ) and 86.0 in r²SCAN-D4. As free-energy barriers, in ωB97M-V, 8 differences between them of over 0.2 eV (0.68 on average) were 29% off, and 100% had the right sign. So ωB97M-V missed our pass mark (tenfold, with differences under 50% off and 85% right in sign). No transition metal's rate was checked, nor the slowing at low pressure. These rates aren't in the simulation.", "Pt(CH3)2(CO)2": {"fastest_at_400_°C": "Pt(CH3)2(CO)2 → Pt(CH3)2(CO) + CO", "log10 of a ceiling on the calculated channels' forward rate per second at 200, 300 and 400 °C": {"ωB97M-V": [2.3, 4.1, 5.1], "PBE0-D3(BJ)": [1.0, 3.3, 4.6], "r²SCAN-D4": [0.5, 3.0, 4.4], "ωB97M(2)": [1.6, 3.6, 4.8], "CCSD(T)": [2.5, 4.2, 5.2]}}, "SiCl4": {"fastest_at_400_°C": "SiCl4 → SiCl3 + Cl", "log10 of a ceiling on the calculated channels' forward rate per second at 200, 300 and 400 °C": {"ωB97M-V": [-33.7, -25.2, -19.3], "PBE0-D3(BJ)": [-31.8, -23.6, -18.0], "r²SCAN-D4": [-31.6, -23.5, -17.9], "ωB97M(2)": [-33.3, -24.9, -19.1], "CCSD(T)": [-32.7, -24.4, -18.6]}}, "H2": {"fastest_at_400_°C": "H2 → 2 H", "log10 of a ceiling on the calculated channels' forward rate per second at 200, 300 and 400 °C": {"ωB97M-V": [-39.8, -31.6, -25.8], "PBE0-D3(BJ)": [-38.0, -30.1, -24.5], "r²SCAN-D4": [-39.4, -31.3, -25.6], "ωB97M(2)": [-39.8, -31.6, -25.8], "CCSD(T)": [-40.2, -31.9, -26.1]}}}}, "simulated_growth": {"about": "Simulated every 25 °C. Growth is the metal's atoms a nm² in the last cycle, and counts from 0.15. It's unlimited, as in chemical vapour deposition, if it's over 30 or if a dose of the precursor by itself still deposits over a quarter as much after 200 to 1,900 s of it, on the shared steps, which lack any traps or routes that this cycle's add. That deposit may then still be changing, by tenfold or more. What one reactant deposits otherwise is named at about that share, and etching is a net loss of the metal. Such rates assume an endless supply of gas. Self-limited growth needn't be saturated, since the cycle may clear the residues that stop a reactant by itself. A window is where growth is self-limited, the metal's share of the deposit is within 9 at.% of the film's, the precursor doesn't go on depositing with its residues, and no foreign solid is named. One is named only if it's favoured at the end of every dose (in unlimited growth, of the precursor's), among the elements and the incomplete set of compounds, nearly all binary, that were calculated. The face also has to hold over one atom a nm² of each of its foreign elements, even if only in whole ligands, so a solid may be favoured within a window too. Of several, the one that gains most for each of its atoms is named, though another may be more stable. All four functionals put every checked deposition from a halide, a carbonyl or RuO4 too far uphill, by about half of its enthalpy's mean size, so a lack of growth, or etching, may be false even where they agree.", "doubt": "Any metal from the precursor by itself grows at this compound face's rates, though it would soon cover the face, so such growth may be false. The precursor's carbon has no sink in the model's main runs, so any that stays shuts the face, and limits the growth by assumption. A lack of deposition by the precursor alone, or a window's upper end, is therefore no sign that it's stable. In the other limit, if its carbon can also become graphite with no barrier, which may be too easy, the precursor alone first goes on depositing at 275 °C in rev-vdW-DF2. Only bare C atoms and chains become graphite, so any other fragments can jam the face, and delay that by over 100 K. Near or below the simulated amounts of Pt*, DFT's layers rebuild the face or react, so their saturation is unsure, and a real face may go on reacting.", "rev-vdW-DF2": {"outcomes": {"50 to 200 °C": "no growth of PtSi", "225 to 250 °C": "no growth of PtSi, with solid C favoured", "275 to 650 °C": "unlimited growth, off the film's composition, with solid C favoured"}, "°C": [100, 150, 200, 250, 300, 350, 400], "Pt in a cycle": [0, 0, 0.012, 0, 1.1, 3.8, 13], "Si in a cycle": [0, 0, 0, 0, 0, 0.0087, 0.07], "Pt from the precursor alone, with no sink for its carbon": [0, 0, 0.006, 0.072, 0.95, 2.9, 11], "Pt from the precursor alone, if its residues can form solids, and its carbon graphite, with no barrier": [0, 0, 0.006, 0.072, 0.95, 2.9, 11], "C left in broken ligands by its first dose": [0, 0, 0, 0, 0, 0, 0], "at_250_°C_where_the_cycles_give_no_growth": {"left_on_each_nm2": {"Cl*": 5.1, "CH3*": 5.0, "H*": 4.8, "Pt*": 2.4}, "most_limiting_step": "None was confirmed. Making Cl* + H* → HCl* ten times faster both ways raises the growth a few cycles later from 0.00041 to 0.0013, the most of 31 tried that pile up no residue, but that gain fades. Over the last 20 of 200 more cycles the mean growth is 0.083 with that haste, and 0.083 without. No other step was followed so long."}}, "r²SCAN+rVV10": {"outcomes": {"50 to 175 °C": "no growth of PtSi", "200 to 225 °C": "no growth of PtSi, with solid SiO2 favoured", "250 °C": "self-limited growth, off the film's composition, with solid C favoured", "275 to 650 °C": "unlimited growth, off the film's composition, with solid C favoured"}, "°C": [100, 150, 200, 250, 300, 350, 400], "Pt in a cycle": [0, 0, 0, 0.22, 2.8, 5.8, 15], "Si in a cycle": [0, 0, 0, 0, 0, 0, 0], "Pt from the precursor alone, with no sink for its carbon": [0, 0, 0, 0, 1.1, 5.6, 14], "Pt from the precursor alone, if its residues can form solids, and its carbon graphite, with no barrier": [0, 0, 0, 0, 1.1, 5.6, 14], "still_changing_in_the_last_cycle": "250 °C", "C left in broken ligands by its first dose": [0, 0, 0, 0, 0, 0, 0], "at_225_°C_where_the_cycles_give_no_growth": {"left_on_each_nm2": {"Pt(CO)*": 5.1, "H*": 5.1, "Cl*": 5.1, "CH3*": 0.79}, "most_limiting_step": "Pt(CO)* → Pt* + CO*, in the dose and purge of SiCl4. Its barrier on the bare face is 1.63 eV. Made ten times faster both ways, it raises the growth a few cycles later from 0.039 to 0.28, the most of 5 tried that pile up no residue. Over the last 20 of 200 more cycles the mean growth is 0.13 with that haste, and 6.6e-05 without. It makes a bare adatom, which real growth may not need."}}, "optB88-vdW": {"outcomes": {"50 to 200 °C": "no growth of PtSi", "225 to 250 °C": "no growth of PtSi, with solid C favoured", "275 to 650 °C": "unlimited growth, off the film's composition, with solid C favoured"}, "°C": [100, 150, 200, 250, 300, 350, 400], "Pt in a cycle": [0, 0, 0.013, 0, 1.4, 4.3, 13], "Si in a cycle": [0, 0, 0, 0, 0, 0.0056, 0.037], "Pt from the precursor alone, with no sink for its carbon": [0, 0, 0.007, 0.11, 1.3, 3.9, 11], "Pt from the precursor alone, if its residues can form solids, and its carbon graphite, with no barrier": [0, 0, 0.007, 0.11, 1.3, 3.9, 11], "C left in broken ligands by its first dose": [0, 0, 0, 0, 0, 0, 0], "at_250_°C_where_the_cycles_give_no_growth": {"left_on_each_nm2": {"Pt*": 6.4, "Cl*": 5.1, "H*": 4.9, "CH3*": 4.9}, "most_limiting_step": "None was confirmed. Making Cl* + H* → HCl* ten times faster both ways raises the growth a few cycles later from 0.00032 to 0.00086, the most of 29 tried that pile up no residue, but that gain fades. Over the last 20 of 200 more cycles the mean growth is 0.12 with that haste, and 0.12 without. No other step was followed so long."}}, "RPBE": {"outcomes": {"50 to 200 °C": "no growth of PtSi", "225 to 300 °C": "no growth of PtSi, with solid C favoured", "325 °C": "self-limited growth, off the film's composition, with solid C favoured", "350 to 475 °C": "unlimited growth, off the film's composition, with solid C favoured", "500 to 650 °C": "unlimited growth, off the film's composition"}, "°C": [100, 150, 200, 250, 300, 350, 400], "Pt in a cycle": [0, 0, 0, 0, 0, 0.96, 2.0], "Si in a cycle": [0, 0, 0, 0, 0, 0, 0], "Pt from the precursor alone, with no sink for its carbon": [0, 0, 0, 0, 0.019, 0.33, 1.4], "Pt from the precursor alone, if its residues can form solids, and its carbon graphite, with no barrier": [0, 0, 0, 0, 0.019, 0.33, 1.4], "C left in broken ligands by its first dose": [0, 0, 0, 0, 0, 0, 0], "at_300_°C_where_the_cycles_give_no_growth": {"left_on_each_nm2": {"Pt(CO)*": 5.9, "H*": 3.3, "Pt*": 3.0}, "most_limiting_step": "Pt(CO)* → Pt* + CO*, in the dose and purge of SiCl4. Its barrier on the bare face is 1.84 eV. Made ten times faster both ways, it raises the growth a few cycles later from 4.8e-05 to 0.0005, the most of 2 tried that pile up no residue. Over the last 20 of 200 more cycles the mean growth is 0.66 with that haste, and 0.081 without. It makes a bare adatom, which real growth may not need."}}, "rev-vdW-DF2, if every adsorbate crowds every other": {"50 to 200 °C": "no growth of PtSi", "225 to 250 °C": "no growth of PtSi, with solid C favoured", "275 to 650 °C": "unlimited growth, off the film's composition, with solid C favoured"}, "rev-vdW-DF2, if a metal atom can join or leave the film with one halogen, as at a kink": {"50 to 200 °C": "no growth of PtSi", "225 to 250 °C": "no growth of PtSi, with solid C favoured", "275 to 650 °C": "unlimited growth, off the film's composition, with solid C favoured"}}, "one_simulated_cycle": {"about": "Cycle 100 of rev-vdW-DF2's simulation at 275 °C, on each nm². Only the largest amounts are given.", "doses": [{"dose": "Pt(CH3)2(CO)2", "gases_given_off_less_taken_up": {"CH3(g)": 0.48, "CO(g)": 0.46, "H2(g)": 0.43, "Pt(CH3)2(CO)2(g)": -0.33, "C2H4(g)": 0.048, "CH4(g)": 0.026}, "left_after_its_purge": {"Pt*": 13, "Cl*": 5.1, "CH3*": 4.8, "H*": 3.1, "Pt(CO)*": 0.22}, "change_in_solids": {"Pt(s)": 0.13}}, {"dose": "SiCl4", "gases_given_off_less_taken_up": {"H2(g)": 0.44, "CO(g)": 0.15, "CH4(g)": 0.02}, "left_after_its_purge": {"Pt*": 13, "Cl*": 5.1, "CH3*": 4.8, "H*": 2.2, "Pt(CO)*": 0.077}, "change_in_solids": {"Pt(s)": 0.15}}, {"dose": "H2", "gases_given_off_less_taken_up": {"H2(g)": -0.87, "CO(g)": 0.051, "CH4(g)": 0.036}, "left_after_its_purge": {"Pt*": 13, "Cl*": 5.1, "CH3*": 4.8, "H*": 3.9}, "change_in_solids": {"Pt(s)": 0.05}}]}, "simulated_window_up_to_400_°C": {"rev-vdW-DF2": "none", "r²SCAN+rVV10": "none", "optB88-vdW": "none", "RPBE": "none", "agreement": "No functional has one.", "rev-vdW-DF2, if every adsorbate crowds every other": "none", "rev-vdW-DF2, if a metal atom can join or leave the film with one halogen, as at a kink": "none", "self-limited growth, without the window's other conditions": {"rev-vdW-DF2": "none", "r²SCAN+rVV10": "250 °C", "optB88-vdW": "none", "RPBE": "325 °C"}}}